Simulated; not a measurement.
{"formula": "Hf2ON2", "space_group": "P1", "property": "point defect", "of": {"defect": "Si on N's site", "site": ["N", "1a", 0.7433, 0.4907, 0.9544]}, "method": {"name": "HSE06 supercell at one k-point, with the atoms held where r²SCAN left them after a search in PBEsol, and corrected for its size", "program": "VASP 6.6.1, with our DFT code for the band gap and the permittivities, and pydefect 0.10.1 for the correction"}, "notes": ["Charges from +3 to −1 were calculated, in a supercell of 80 atoms whose images lie 10.0 Å apart. There, at one mean-value k-point, away from Γ, VASP relaxed 16 defect structures with PBEsol, and then, with r²SCAN, the best at each charge that the defect held. A relaxation stops, often at its first step in the second functional, once it is predicted to gain under 4 meV more in the first or 8 meV in the second, and that gain is counted. One that runs out of steps may have up to 50 meV left. The size correction (after Kumagai and Oba) uses a static permittivity of 24 to 26 by axis. Of three sites it is on the one that is lowest at a charge of −1, by 0.51 and 0.60 eV in PBEsol. Its other charges were started only there, and on another site its levels may differ. Of the 16 sites that N has, only three were calculated.", "VASP then ran HSE06 on six of the defect's structures and on the perfect cell, with the atoms held. Those are the states that were stable in r²SCAN or might become so, and the hybrid hasn't tested any other charge. The valence-band top is the perfect cell's highest level, moved by r²SCAN's step from its k-point to the true top, and the gap of 3.2 eV is HSE06's by our DFT code. These values leave out spin–orbit coupling, which hardly changes the ground state's gap.", "The remaining notes are on the crystal's structure and ground state.", "The gap in r²SCAN is typically 20 to 30% too narrow, by our tests."], "caution": "Some of these results are doubtful; see the notes after them.", "values": {"host_band_gap_eV": 3.16, "stable_charges": null, "transition_levels": [{"charges": "+3/+1", "above_valence_band_eV": 1.63, "below_conduction_band_eV": 1.52}, {"charges": "+1/0", "above_valence_band_eV": null, "below_conduction_band_eV": null}, {"charges": "0/-1", "above_valence_band_eV": null, "below_conduction_band_eV": null}]}, "structure": {"cell": {"a": 8.684, "b": 8.703, "c": 8.708, "alpha": 109.33, "beta": 109.51, "gamma": 109.39}, "sites": [["Hf", "1a", 0, 0, 0], ["Hf", "1a", 0.0101, 0.5, 0.5016], ["Hf", "1a", 0.036, 0.2511, 0.7815], ["Hf", "1a", 0.2265, 0.4716, 0.2614], ["Hf", "1a", 0.2621, 0.2144, 0.4668], ["Hf", "1a", 0.2725, 0.7152, 0.9689], ["Hf", "1a", 0.3003, 0.0375, 0.7523], ["Hf", "1a", 0.4831, 0.7432, 0.7117], ["Hf", "1a", 0.5101, 0.001, 0.4894], ["Hf", "1a", 0.5303, 0.5073, 0.0077], ["Hf", "1a", 0.5488, 0.2533, 0.2856], ["Hf", "1a", 0.7275, 0.9585, 0.2493], ["Hf", "1a", 0.7551, 0.7825, 0.5299], ["Hf", "1a", 0.7696, 0.2968, 0.0369], ["Hf", "1a", 0.7929, 0.5306, 0.7409], ["Hf", "1a", 0.9803, 0.7546, 0.2206], ["O", "1a", 0.0552, 0.9895, 0.766], ["O", "1a", 0.0639, 0.7807, 0.0134], ["O", "1a", 0.2375, 0.7772, 0.7392], ["O", "1a", 0.2675, 0.2704, 0.7287], ["O", "1a", 0.2849, 0.238, 0.2262], ["O", "1a", 0.2885, 0.5127, 0.0482], ["O", "1a", 0.5558, 0.0291, 0.7769], ["O", "1a", 0.7884, 0.2304, 0.2672], ["N", "1a", 0.0089, 0.4627, 0.7349], ["N", "1a", 0.024, 0.5448, 0.2754], ["N", "1a", 0.2409, 0.9575, 0.475], ["N", "1a", 0.2532, 0.4657, 0.5156], ["N", "1a", 0.4645, 0.9669, 0.2257], ["N", "1a", 0.4765, 0.727, 0.45], ["N", "1a", 0.5003, 0.2602, 0.0321], ["N", "1a", 0.5177, 0.7343, 0.9622], ["N", "1a", 0.5436, 0.2743, 0.5446], ["N", "1a", 0.7433, 0.4907, 0.9544], ["N", "1a", 0.7447, 0.7663, 0.7746], ["N", "1a", 0.7518, 0.7271, 0.2706], ["N", "1a", 0.7752, 0.5336, 0.4843], ["N", "1a", 0.7886, 0.047, 0.5361], ["N", "1a", 0.9653, 0.2254, 0.984], ["N", "1a", 0.9786, 0.0157, 0.2351]], "relaxed_in": "r²SCAN", "starting_structure": "a calculated one from the Materials Project"}, "ground_state": {"method": "r²SCAN", "program": "our DFT code", "energy_above_hull_meV_per_atom": 6, "magnetic_order": "none"}, "notes_on_the_results": {"notes": ["As the Fermi level rises through the gap, the defect's charge seems to go from +3 to +1, then 0, then −1. (+3/+1) lies 1.63 eV above the valence-band top and 1.52 eV below the conduction-band bottom. It takes more than one electron at once (negative U), and there the charge +2 lies 0.22 eV higher. (+1/0) isn't settled: at a charge of 0, the study in r²SCAN, with self-interaction taken out, traps its electron, and the hybrid binds it less than that study does, and by under 0.6 eV if at all, on a structure from that study. Whatever that state's energy, the charges +1 and −1 cross 2.96 eV above the valence-band top and 0.20 eV below the conduction-band bottom, so the donor level is at least that deep. (0/−1) isn't settled: at a charge of 0, the study in r²SCAN, with self-interaction taken out, traps its electron, and the hybrid binds it less than that study does, and by under 0.6 eV if at all, on a structure from that study. The charge of −1 may not be stable at all, since the state at a charge of 0 may lie lower.", "Counting from the valence-band top, the study from r²SCAN's energies, in the same gap, has (+3/+1) at 1.57 eV; (+1/0) at 2.78 eV; (0/−1) at 2.97 eV.", "At a charge of −1, it has 1 N at 1.87 Å, where N had 4 Hf at 2.09 to 2.24 Å (of which 4 Hf are now 2.38 to 3.42 Å away), and lies 1.2 Å off the site. At a charge of +1, it has 1 N at 1.81 Å, where N had 4 Hf at 2.09 to 2.24 Å (of which 4 Hf are now 2.48 to 3.61 Å away), and lies 1.3 Å off the site. At a charge of +3, it has 2 N at 1.82 to 1.85 Å, where N had 4 Hf at 2.09 to 2.24 Å (of which 4 Hf are now 2.50 to 3.21 Å away), and lies 0.9 Å off the site.", "These further numbers aren't settled. A state at a charge of 0 isn't counted, since a carrier is bound less than in r²SCAN with its self-interaction taken out. If it is counted, then by HSE06's own states, at +3, +2, +1, 0 and −1, (+1/0) lies 0.26 eV below the conduction-band bottom, and (0/−1) lies 0.13 eV below the conduction-band bottom.", "No charge more positive than +3 was calculated, though it may reach one, so a level may be missing. Only the nearest neighbours are listed, so longer bonds may be left out.", "HSE06 often makes so wide a gap too narrow, by a few tenths of an eV or, in the widest, by over 2 eV, so levels may lie further from one edge or both than is given, and one just inside the true gap may be missed.", "The remaining notes are on the crystal's structure and ground state.", "The crystal lies 6 meV per atom above another structure of this formula, one from the Materials Project in space group P1 too but with its atoms arranged differently."], "on_the_method": {"known_error": "Only two deep acceptors' levels were checked, which were 0.06 and 0.13 eV deeper than measured."}}, "run_times": {"this_property": ["Our DFT code, r²SCAN single point (40 atoms, 3×3×3 k-mesh): 17 s on 16 vCPUs (AMD EPYC).", "Our DFT code, HSE06 single point with band energies (40 atoms, 3×3×3 k-mesh, bands at 3 k-points): 11 min on 32 vCPUs (Intel Xeon).", "Our DFT code, r²SCAN single point with band energies (40 atoms, 48 k-points, bands at 4 k-points): 1.7 min on 16 vCPUs (Intel Xeon).", "Our DFT code, r²SCAN DFPT Γ-point phonons, permittivity and Born charges with their ground state (40 atoms, 3×3×3 k-mesh, further k-points of its own for the field's response): 9.5 min on 16 vCPUs (AMD EPYC).", "pydefect, finite-size charge corrections, 26 runs: 2 to 3 s each on 4 vCPUs, summing to 60 s.", "Its runs, timed or not, include those on the perfect crystal, and the semilocal search for the defect's structures."]}}